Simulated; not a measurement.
{"film": "amorphous In–Ga oxide (In:Ga = 1:1)", "defect": "one H in an oxygen vacancy", "method": "Plane-wave PAW DFT in VASP 6.6.1, with the potentials In_d, Ga_d_GW, Zn, O and H, at 450 eV, in a periodic amorphous cell of about 72 metal atoms, made self-consistent at the one k-point (¼, ¼, ¼). Each run begins with a rough one in PBEsol, which in a charged cell gives a BRMIX warning, as it starts from neutral atoms. Every run is a single point at a structure that r²SCAN relaxed in our DFT code, in a cell that a learned potential had quenched. A defect's structure is a minimum from a search about one site. It needn't be the lowest there, nor its charge the stable one. The cell has one defect for about 100 O, and a uniform background cancels any charge. Its O are matched to the perfect film's by the least movement, which also names any vacant site, and a distance from the defect is from the nearest of that site and its H. r²SCAN and LAK are meta-GGAs, and HSE06 is a screened hybrid. A shift is a core electron's binding energy, as XPS sees it, less its element's mean in the perfect cell. An initial-state shift has no hole, and is that of the depth of r²SCAN's 1s level, for the metals too. A shift with the hole comes from the cost in total energy of taking an electron from one atom's O 1s, In 3d, Ga 2p or Zn 2p shell and out of the cell, while the valence electrons relax, without spin, and the atoms and the other core electrons are held. That cost less the 1s level's depth is set against its mean over eight O, or two atoms of that metal, drawn at random from the perfect cell, and the difference is added to the initial-state shift. A defect's cell is aligned with the perfect one on the levels of the half of the atoms that lie furthest from the defect. The atoms described are any hydroxyl's O, the nearest metal to any H on metal and, where electrons are trapped, the nearby metal or pair of metals whose spheres gain most s electrons in r²SCAN. Beside an H, those must also match the metals that hold the electrons in our DFT code. If that leaves no O or no metal, the most changed one is added, which is that within 4 Å whose 1s level the defect moves most, up or down. In, Ga and Zn count as bonded to O within 2.65, 2.35 and 2.5 Å, and to H within 2.45, 2.2 and 2.25, and H to O within 1.3.", "film's_making": "The film is modelled by 8 cubic, periodic and stoichiometric cells of 180 atoms, with no surface and no hydrogen of their own. A learned potential cooled each from a melt, at 10 K/ps from 1,900 to 700 K, at no pressure. r²SCAN relaxed the cells to zero pressure, though a cube keeps a shear stress of about 1 GPa, and aged them: it put a vacancy (neutral, and +2) or a proton at each O, or a hydride beside each metal atom, relaxed, undid that and relaxed again, and kept any form that was over 0.04 eV lower with no O–O or metal–metal bond. A wider search can still find lower ones. A sputtered or ALD film isn't made so, and its structure may differ.", "known_errors": "An initial-state shift can have the wrong sign beside a defect: in our first 450 or so defects, r²SCAN's hole added 0.4 to 1.0 eV at a hydroxyl, and took 0.3 to 1.0 eV from a metal with trapped electrons, 0.2 ± 0.1 from a hydride's metal and 0.1 ± 0.2 from an O beside a vacancy. Beside a charged defect that was alone, with no free carriers, the shifts would be roughly 0.2 eV higher for each positive charge and lower for each negative one, which can be 100% of them, and that isn't added. The few drawn atoms leave the zero of the shifts with a hole unsure by about 0.04 eV, or 8% of a shift of 0.5 eV. In five defects' cells, a cutoff of 600 eV or four k-points moved r²SCAN's shifts by at most 0.01 eV, or 2% of their mean size. Between gases, such shifts were within about 5% of those of PySCF with all electrons, though each metal had only two or three gases. No larger cell was tried, and no second code has repeated a film.", "lab_check": "Against hydroxyls' measured O 1s shifts in eight crystalline hydroxides and oxyhydroxides, r²SCAN's were 14% (0.16 eV) off on average, mostly too small, which passes our bar of 25%. LAK's and HSE06's were 12% off. In amorphous InGaZnO₄, ZnGa₂O₄ and ZnAl₂O₄, seven separations of O 1s from a metal's line, less the same in that metal's own oxide, were 92% (0.23 eV) off in r²SCAN, which misses that bar, though the sources themselves scatter by 0.1 to 0.3 eV. The shifts of metal–metal bonds in GaSe and InSe had the right sign and were 33% too small, but are too few for a test. No shift at a vacancy or a hydride was checked.", "series": "XPS shifts: single H atoms in oxygen vacancies in amorphous In–Ga oxide (In:Ga = 1:1)", "cell": {"name": "cell 3, site 88", "atoms_with_no_defect": "In36 Ga36 O108", "side_Å": 13.2, "film's_density_g/cm³": 6.02}, "charge": "+1", "hydrogen_is": "H on metal", "metals_about_the_vacant_site_in_the_perfect_film": "In4", "atoms_within_4_Å_of_the_defect_or_described_below,_by_their_numbers_in_this_cell,_xyz_in_Å": "the vacant site: -0.21 0.67 -0.20; H 179: 0.00 0.00 0.00; In 2: 0.77 -0.01 1.75; In 14: 0.45 -0.38 -2.05; O 163: -0.61 1.69 1.90; In 30: -2.41 -0.21 -0.30; In 8: 0.55 2.97 -0.87; O 137: -2.37 1.75 -1.12; O 75: 0.22 1.78 -2.54; O 93: -1.42 -1.12 -1.97; O 127: 2.66 -0.55 1.00; O 73: 2.38 0.57 -1.75; O 106: 0.83 -2.56 1.42; O 89: 1.68 -2.08 -1.46; O 175: -2.34 -1.72 1.12; O 178: -0.66 -0.64 3.33; O 162: 2.41 2.91 0.18; O 172: -3.53 0.95 1.22; O 149: -0.22 4.22 0.60; Ga 57: 3.44 -0.82 -1.05; Ga 50: -0.89 3.51 2.14; In 34: -2.23 0.86 2.94; In 29: 0.65 -3.67 -0.52; O 126: 1.72 0.98 3.42", "atoms": [{"line": "O 1s of atom 178", "is": "the most changed O within 4 Å", "neighbours_(and_how_many_O_each_metal_has)": "In at 2.14 Å (6 O), In at 2.17 Å (6 O), In at 2.21 Å (5 O), In at 2.22 Å (5 O)", "from_the_defect_Å": 3.46, "in_the_perfect_film": "In at 2.09 Å (6 O), In at 2.10 Å (6 O), In at 2.13 Å (5 O)", "moved_from_there_Å": 0.18, "initial-state_shift_in_r²SCAN_eV": 0.45, "of_which_the_change_from_the_perfect_film_eV": 0.7, "shift_with_the_hole_eV": {"r²SCAN": 0.15, "LAK": 0.16, "HSE06": 0.16}}, {"line": "In 3d of atom 2", "is": "the nearest metal to an H on metal", "neighbours": "O at 2.10, 2.16, 2.20, 2.22 and 2.57 Å; H at 1.91 Å; nearest metal In at 3.22 Å", "from_the_defect_Å": 1.91, "in_the_perfect_film": "O at 2.10, 2.12, 2.13, 2.14 and 2.29 Å; nearest metal In at 3.38 Å", "moved_from_there_Å": 1.06, "initial-state_shift_in_r²SCAN_eV": 0.3, "of_which_the_change_from_the_perfect_film_eV": 0.26, "shift_with_the_hole_eV": {"r²SCAN": 0.06, "LAK": 0.07, "HSE06": 0.07}}], "other_atoms_within_4_Å": {"columns": "the atom (and its neighbours), its distance from the defect in Å, its initial-state shift in r²SCAN, and the change in that from the perfect film, in eV", "rows": ["In 14 (5 O and 1 H, was 6 O) 2.13 -0.03 0.29", "O 163 (In2Ga) 2.37 -0.28 0.10", "In 30 (5 O and 1 H, was 6 O) 2.37 -0.18 0.01", "In 8 (4 O, was 5 O) 2.51 0.23 0.29", "O 137 (In3, was In4) 2.58 -0.38 -0.40", "O 75 (In3Ga, was In4Ga) 2.62 -0.31 0.02", "O 93 (In3) 2.68 -0.34 0.03", "O 127 (In3Ga) 2.89 -0.12 0.04", "O 73 (In2Ga2) 3.01 -0.12 -0.04", "O 106 (In3Ga, was In2Ga) 3.04 0.12 0.41", "O 89 (In3Ga) 3.05 0.12 0.00", "O 175 (In2Ga) 3.11 -0.28 0.13", "O 162 (InGa2) 3.46 0.59 0.20", "O 172 (In4) 3.63 0.09 -0.14", "O 149 (InGa2) 3.64 0.17 0.12", "Ga 57 (6 O) 3.69 -0.18 -0.01", "Ga 50 (4 O) 3.74 -0.27 0.06", "In 34 (5 O) 3.75 0.07 0.22", "In 29 (5 O) 3.77 0.36 0.12", "O 126 (In2Ga) 3.95 -0.30 -0.01"]}, "initial-state_shifts_in_r²SCAN_of_the_cell's_107_O": {"mean_change_from_the_perfect_film_of_the_14_within_4_Å_eV": 0.08, "greatest_eV": {"here": 0.76, "at_the_same_sites_in_the_perfect_film": 0.81}, "number_over_+0.8_eV": {"here": 0, "at_the_same_sites_in_the_perfect_film": 1}}, "rough_addition_to_the_shifts_beside_the_defect_if_it_were_alone,_with_no_background_or_free_carriers,_as_a_point_charge_in_the_film's_calculated_static_permittivity_eV": 0.2, "mean_seconds_for_one_hole_on_16_vCPUs,_with_the_last_two_starting_from_r²SCAN's_orbitals": {"the start in PBEsol": 215, "r²SCAN": 350, "LAK": 406, "HSE06": 2348}, "run_times": ["r²SCAN ground state, with core levels and field gradients, in VASP, 2 runs (180 atoms): 501 to 674 s each on 16 vCPUs (AMD EPYC, Intel Xeon).", "single points with a core hole in r²SCAN, then LAK, then HSE06, in VASP, 2 runs (180 atoms): 3,025 to 3,616 s each on 16 vCPUs (AMD EPYC, Intel Xeon).", "LAK ground state, with core levels and field gradients, in VASP (180 atoms): 864 s on 16 vCPUs (Intel Xeon).", "HSE06 ground state, with core levels and field gradients, in VASP (180 atoms): 4,643 s on 16 vCPUs (AMD EPYC)."]}